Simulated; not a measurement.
{"formula": "SrBiCuOSe2", "space_group": "P2_1/m", "property": "lattice thermal conductivity", "of": {"temperature_K": 600}, "method": {"name": "the phonons' Boltzmann equation with three-phonon, four-phonon and isotope scattering, and wave-like tunnelling between branches, on forces from r²SCAN", "program": "The DFT code, phono3py 4.13 and FourPhonon 1.3, with our own scripts for the force constants", "known_error": "In our tests near 300 K, some in PBEsol, crystals that were too anharmonic for this method or had imaginary modes came out at 0.3 to 4 times the measured value."}, "notes": ["The crystal is taken as perfectly ordered, and any mixing of its elements on one kind of site, as in a solid solution, would usually lower the conductivity, and greatly if their masses differ widely.", "An element's sites are numbered in the order in which the structure lists them.", "Wavevectors q are in the reciprocal axes of the conventional cell.", "The vibrations are calculated without spin–orbit coupling, which can shift them with such heavy atoms.", "The remaining notes are on the crystal's structure and ground state.", "r²SCAN puts Cu's and Ag's filled d levels too high, so such a compound's gap is typically 0.6 to 1.1 eV too narrow, and can close.", "With spin–orbit coupling a gap in r²SCAN is usually too narrow, so it needn't be nearer the real one than the gap without."], "caution": "Some of these results are doubtful; see the notes after them.", "structure": {"cell": {"a": 7.664, "b": 4.055, "c": 9.259, "beta": 113.89}, "sites": [["Sr", "2e", 0.1496, 0.25, 0.4122], ["Bi", "2e", 0.6108, 0.25, 0.2031], ["Cu", "2e", 0.8705, 0.25, 0.9679], ["O", "2e", 0.8295, 0.25, 0.4267], ["Se", "2e", 0.131, 0.25, 0.8724], ["Se", "2e", 0.5878, 0.25, 0.71]], "relaxed_in": "r²SCAN", "starting_structure": "a calculated one from the Open Quantum Materials Database"}, "values": {"conductivity_W_per_m_K": null}, "ground_state": {"method": "r²SCAN", "program": "dft", "energy_above_hull_meV_per_atom": 3, "magnetic_order": "none"}, "notes_on_the_results": {"notes": ["The conductivity isn't settled, since in displacements as large as thermal motion's at 600 K the cubic forces are 30.8% of the harmonic ones, and we trust force constants of the lattice at rest only up to 30%. The fitted force constants give no imaginary phonon.", "Its phonons' widths are on average 17.7% of their frequencies, counting none as over 100%, where we trust this perturbation theory only up to 8%. Without four-phonon scattering, whose calculated rates are unsure once they are so high, the mean width would be 10.5%. The solution itself came to 0.58 W/(m K), as a mean over directions. That and the figures below may be far off, and count as no values. In our tests, crystals that were too anharmonic mostly came out at 0.4 to 0.9 times their measured conductivities, but CuI at 4 times. The force constants were fitted to the forces in 118 randomly displaced supercells, with Born charges found by perturbation theory with r²SCAN.", "By direction, the solution came to 0.53 W/(m K) along a, 0.78 along b and 0.43 along c, and its principal values are 0.42, 0.53 and 0.78. The lowest lies 8° from the normal to a and b.", "The heat capacity is 1.86 MJ/(m³ K). In displacements as large as classical thermal motion's, the cubic forces are 31% of the harmonic ones. The strongest bonds set that figure, which says little of a loosely held atom. Over all the modes, most of which carry little heat, the phonons' widths are on average 17.7% of their frequencies, and would be 10.5% without four-phonon scattering. Four-phonon collisions make 33% of the scattering of those that carry the heat.", "Half of the heat is carried by phonons below 34 cm⁻¹, and nine tenths below 537, in a spectrum that reaches 579 and whose widest gap runs from 344 to 524. Half is carried by free paths of over 5.3 nm, in modes that hold 0.83% of the heat capacity. Half is carried by phonons that are faster than 1.8 km/s, and half by those that live longer than 2.6 ps. These medians follow whichever modes still carry the heat, so more scattering can raise them.", "By frequency, in steps of 100 cm⁻¹ from zero, the shares of the heat are 77, 6, 1, 5, 0 and 12%. By branch, counted from the lowest at each wavevector, the first 6 carry 20, 19, 25, 4, 3 and 1%, and the other 30 together 28%.", "These are the 8 modes with the largest shares of the heat on this mesh of 735 wavevectors, each with its number of equivalent wavevectors, its frequency, speed and lifetime, and their joint share: branch 3 at q = (0, 1/15, 0), ×2, 21 cm⁻¹, 3.8 km/s, 17 ps, 4.9%; branch 3 at q = (0, 0, 1/7), ×2, 18 cm⁻¹, 3.3 km/s, 19 ps, 4.0%; branch 3 at q = (1/7, 0, 0), ×2, 24 cm⁻¹, 3.4 km/s, 9.5 ps, 2.5%; branch 3 at q = (0, 1/15, 1/7), ×4, 28 cm⁻¹, 3.4 km/s, 5.5 ps, 2.2%; branch 3 at q = (1/7, 0, −1/7), ×2, 26 cm⁻¹, 3.7 km/s, 6.7 ps, 2.0%; branch 3 at q = (1/7, 1/15, 0), ×4, 30 cm⁻¹, 3.2 km/s, 4.6 ps, 1.8%; branch 1 at q = (0, 0, 1/7), ×2, 10 cm⁻¹, 2.2 km/s, 17 ps, 1.5%; branch 2 at q = (0, 1/15, 1/7), ×4, 17 cm⁻¹, 2.1 km/s, 9.3 ps, 1.5%. The modes nearest Γ also stand for the longer waves that the mesh misses, so their shares, and those of the lowest frequencies, depend on the mesh. The four-phonon rates are sampled at random, so the lifetime and share of a mode that is scattered mostly that way can be far off.", "It would be 92% higher without four-phonon scattering, the same with one isotope of each element, and the same by relaxation times, which treat every collision as resisting the flow. The rise without four-phonon scattering is more than those collisions' share suggests, partly since it rests on modes with little other scattering, which are sampled coarsely. Tunnelling between modes gives 36% of it, or 0.21 W/(m K), which is left out of the shares of the heat above. Our own correction for the longest sound waves, which phono3py's mesh samples poorly, gives 9% of the conductivity. In grains of 100 nm, whose walls scatter every phonon, it is 0.53 W/(m K), or 91% as much. That includes 0.21 W/(m K) of tunnelling, which was calculated again with the walls' scattering added to the modes' widths. Of the heat in those grains, tunnelling aside, half is carried below 37 cm⁻¹ and nine tenths below 539, and the lowest three branches carry 61%. With tunnelling, the conductivity within such a grain is 0.49 W/(m K) along a, 0.73 along b and 0.39 along c. Tunnelling isn't calculated again for the mean values without four-phonon scattering and with one isotope of each element, but is held at 0.21 W/(m K).", "By the fitted force constants, the lowest optical mode at Γ is 42 cm⁻¹, with 49% of its kinetic energy on Bi, 34% on Se (18% on Se1 and 16% on Se2) and 13% on Sr; and the lowest mode of the waves that double the cell, at q = (0, 0, 1/2), is 30 cm⁻¹, moving the atoms mostly along a, with 50% of its kinetic energy on Bi, 26% on Sr and 18% on Se (13% on Se2). Under 40 cm⁻¹ the fit can be off by tens of cm⁻¹, and can hide a weak instability. A mode can be low because its atoms are heavy, so these shares needn't show which atom is held most loosely.", "At 600 K its phonons are strongly damped. Heat then also shifts their frequencies, which is left out, and can change the value by a third or more.", "A separate calculation of its harmonic spectrum, by frozen waves, found no imaginary mode at its own wavevectors."]}, "run_times": {"this_property": ["Drawing of randomly displaced supercells: 1 s on 4 vCPUs (AMD EPYC).", "r²SCAN single point, 96 runs: from 11 s (60 atoms, 4 k-points) to 43 s (60 atoms, 18 k-points) on 16 vCPUs, summing to 31 min.", "r²SCAN single point, 26 runs (36 atoms): from 26 s to 35 s (both of those: 2×2×2 k-mesh) on 4 vCPUs (AMD EPYC), summing to 13 min.", "r²SCAN DFPT permittivity and Born charges with their ground state (12 atoms, 96 k-points, 300-point k-mesh for the density and further k-points of its own for the field's response): 3.9 min on 16 vCPUs (AMD EPYC).", "phono3py and FourPhonon, phonon Boltzmann transport with three-phonon scattering and randomly sampled four-phonon processes, after a fit of force constants to given forces (12 atoms, 735 three-phonon q-points): 4.6 min on 16 vCPUs (AMD EPYC).", "Together these used 12 vCPU-hours."]}}